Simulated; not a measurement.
{"material": "amorphous Ga₇₄Al₂₆ oxide", "nominal_atomic_percent": {"Al": 10.4, "Ga": 29.6, "O": 60.0}, "how_its_cells_were_made": "The learned potential PET-MAD-S 1.6 cooled 6 melts of about 100 atoms (starting temperature 3100 to 3400 K) at 67 to 75 K/ps, with its pressure corrected to DFT's, to 45% of their starting temperature, and then to 300 K in a few ps. VASP, in r²SCAN+rVV10 without spin, then relaxed each glass's atoms and volume at 0 K. Springs kept the hot anions from pairing. So fast a quench leaves more disorder than a real glass has, and the composition may really crystallise or unmix.", "cell": "Number 1 of 6. One cell's values scatter about the glass's.", "atoms_in_the_cell": {"Al": 10, "Ga": 30, "O": 60}, "structure": {"method": "A learned potential's quench, last relaxed in r²SCAN+rVV10 by our DFT code.", "cubic_cell_side_angstrom": 10.385, "positions_angstrom": {"Al": [[1.09, 5.62, 5.57], [9.25, 2.43, 9.99], [5.99, 7.28, 6.7], [4.14, 4.86, 6.3], [8.01, 5.72, 8.74], [1.02, 2.86, 4.09], [5.76, 9.89, 9.72], [7.41, 1.54, 5.03], [7.02, 0.49, 2.37], [9.5, 7.09, 0.68]], "Ga": [[4.34, 2.46, 5.03], [4.47, 8.74, 2.69], [7.17, 8.81, 4.51], [3.13, 7.82, 5.63], [6.03, 2.24, 10.22], [10.05, 7.22, 3.6], [8.16, 9.86, 7.58], [1.08, 0.59, 8.95], [9.94, 0.21, 3.15], [1.65, 0.27, 5.81], [3.42, 7.23, 10.21], [4.25, 4.3, 1.32], [8.58, 4.37, 4.52], [0.76, 3.06, 7.32], [9.2, 7.23, 6.42], [2.02, 3.3, 10.19], [10.31, 4.11, 1.72], [8.92, 9.7, 0.16], [5.47, 4.87, 8.98], [1.14, 8.27, 7.89], [7.39, 3.53, 2.19], [5.01, 10.1, 6.54], [2.79, 1.28, 2.19], [0.97, 5.68, 9.11], [5.57, 5.76, 3.7], [1.51, 9.14, 1.57], [6.37, 7.31, 0.72], [3.83, 1.84, 8.0], [7.93, 2.76, 7.58], [2.11, 5.83, 2.45]], "O": [[0.06, 8.55, 0.35], [7.46, 9.51, 9.26], [7.99, 1.08, 6.78], [1.04, 3.8, 5.64], [2.92, 2.11, 3.88], [4.48, 8.32, 6.86], [0.26, 8.87, 3.01], [1.42, 4.1, 2.87], [0.45, 6.47, 7.12], [7.84, 3.18, 5.66], [5.44, 7.14, 2.27], [2.55, 7.5, 1.48], [6.08, 7.08, 4.92], [5.13, 0.42, 8.35], [1.95, 9.45, 9.0], [6.15, 9.52, 3.11], [9.6, 3.22, 3.43], [5.92, 3.61, 1.09], [7.6, 2.03, 9.39], [5.04, 4.3, 4.88], [9.86, 6.11, 2.09], [1.61, 8.81, 6.13], [5.99, 0.6, 0.76], [3.27, 2.76, 1.12], [4.16, 5.49, 10.25], [7.29, 5.0, 3.3], [6.87, 2.07, 3.2], [5.02, 8.33, 10.18], [3.6, 8.81, 4.24], [0.41, 2.75, 0.43], [0.61, 1.11, 4.49], [8.22, 0.16, 4.17], [4.86, 3.07, 9.08], [1.37, 6.58, 4.04], [2.47, 1.75, 9.22], [8.63, 3.69, 0.88], [7.67, 6.8, 7.36], [1.74, 4.14, 8.47], [3.41, 9.96, 1.73], [3.37, 0.68, 6.42], [8.79, 7.97, 4.74], [9.64, 5.7, 5.13], [6.78, 9.11, 6.39], [2.22, 6.99, 8.86], [3.71, 3.19, 6.68], [1.47, 5.12, 0.55], [0.8, 1.23, 7.17], [7.15, 4.31, 8.18], [2.85, 5.98, 5.92], [6.75, 6.01, 9.92], [9.6, 3.26, 8.31], [1.08, 0.6, 1.87], [9.64, 8.77, 7.48], [8.64, 0.37, 1.66], [3.88, 5.25, 2.8], [5.66, 1.19, 5.4], [8.03, 8.02, 0.98], [5.1, 5.82, 7.41], [9.55, 6.11, 9.56], [9.75, 0.69, 9.54]]}}, "density": {"method": "The volume that VASP's r²SCAN+rVV10 gave after the learned potential's quench.", "known_error": "It was 4% from the measured density (root mean square) in 45 oxide glasses and dense films.", "g_per_cm3": 4.92}, "thermal_conductivity": {"method": "Calculated by the harmonic theory of Allen and Feldman, in r²SCAN+rVV10 without spin, by our plane-wave PAW DFT code. That relaxed the cell's atoms again at its volume, to 0.003 eV/Å, and found its force constants by perturbation theory, at 500 eV and Γ. They were interpolated to 4×4×4 wavevectors, with the long-ranged forces of the Born charges. A mode's diffusivity sums its couplings to the others by the heat flux, and we gave that sum's delta function a Gaussian's standard deviation of 1.2 meV, which is four spacings of the lower half of the modes. The modes have Bose–Einstein statistics, and the structure is frozen at every temperature. Anharmonicity, the long free paths of sound waves, any electrons' heat and a film's interfaces are left out.", "known_error": "It usually reads low, and it failed its check on films. For about 55 bulk oxide glasses at room temperature, it gave a median 0.8 of the measured value, and 0.65 to 1.1 for eight in ten. About a quarter of those were measured as diffusivities, which we multiplied by our own heat capacities. For 19 oxide and nitride films the median was 0.8 too, but that range was 0.5 to 1.6, and it predicted the changes between one laboratory's films no better than assuming none. In–Zn and In–Ga–Zn oxides read 0.45 to 0.75, and no oxide of Hf or Zr could be checked. Other temperatures are nearly unchecked, and the cold values can be much lower still, as Si₃N₄'s was at 100 K.", "at_300_k_w_per_m_k": 0.994, "along_x_y_and_z_at_300_k_w_per_m_k": [0.973, 1.07, 0.944], "by_temperature_w_per_m_k": {"100 K": 0.487, "150 K": 0.685, "200 K": 0.824, "250 K": 0.923, "300 K": 0.994, "400 K": 1.08, "500 K": 1.13, "600 K": 1.17}}, "dielectric_response": {"method": "Perturbation theory in r²SCAN+rVV10 by our DFT code, on a shifted 2×2×2 mesh, with the ions' part from the harmonic modes at Γ. One soft mode can dominate that part in a cell.", "known_error": "These weren't themselves checked against measurements. In 356 oxide cells both constants were a median 2% above those of a method in VASP, whose static constant erred by about 25% against measured oxides. That one was 1.6 to 1.8 times too high for five of nine films with much La or Zr, and only 0.4 to 0.6 of the four highest measured constants, those of Nb₂O₅, SrTa₂O₆, LaLuO₃ and a bismuth borate.", "electronic_dielectric_constant": 3.47, "static_dielectric_constant": 11.0, "mean_born_charges_e": {"Al": 2.85, "Ga": 2.97, "O": -1.96}}, "run_times": ["r²SCAN+rVV10 relaxation, perturbation theory with a field and Allen–Feldman sums in our DFT code (100 atoms): 422 s on 16 vCPUs (AMD EPYC)."]}